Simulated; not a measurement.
{"formula": "Ti3Pt4Bi2Sb2", "space_group": "I-42m", "property": "large polarons", "method": {"name": "r²SCAN, by Fröhlich's model and Feynman's solution of it, from the band masses, the Born charges and the vibrations at Γ", "program": "dft", "known_error": "In our tests on six simple semiconductors and halides, the electrons' coupling lay within 20% of the value that follows from measurements in five (listed by Devreese, arXiv:cond-mat/0004497) and was half of it in CuCl (whose measured phonon we took from memory), and holes, edges of d or f bands and compounds of Pb, Bi or Po weren't tested."}, "notes": ["Spin–orbit coupling is left out. Where an edge is made of the levels of Pt or Bi or Sb, other than s levels, it can change that carrier's mass severalfold, and the other values change with the mass.", "Masses are in electron masses, at the polar phonons' energy from each band edge, and α is the Fröhlich coupling. The model leaves out short-range forces, which can trap a carrier whatever its α.", "Here k is in the reciprocal vectors of the cell that is given."], "caution": "Some of these results are doubtful; see the notes after them.", "values": {"electron_frohlich_coupling": 0.13, "electron_polaron_binding_meV": 3.4, "electron_polaron_mass_m_e": 0.52, "hole_frohlich_coupling": 0.155, "hole_polaron_binding_meV": 4.0, "hole_polaron_mass_m_e": 0.62, "mean_longitudinal_polar_phonon_meV": 26}, "structure": {"cell": {"a": 6.258, "c": 12.417}, "sites": [["Ti", "2a", 0, 0, 0], ["Ti", "4d", 0, 0.5, 0.25], ["Pt", "8i", 0.2304, 0.2304, 0.1356], ["Bi", "4c", 0, 0.5, 0], ["Sb", "4e", 0, 0, 0.2688]], "relaxed_in": "r²SCAN", "starting_structure": "a calculated one from the Open Quantum Materials Database"}, "ground_state": {"method": "r²SCAN", "program": "dft", "energy_above_hull_meV_per_atom": 16, "magnetic_order": "none"}, "notes_on_the_results": {"notes": ["ε∞ is 20.33 and ε₀ is 24.1, and 1/ε∞ − 1/ε₀, as a mean over directions, is 0.00775. The longitudinal polar modes that screen most lie between 17 and 32 meV.", "Electrons, at the zone-boundary point k = (0, 0, 1): the conductivity mass is 0.50, and α uses ⟨√m⟩² = 0.53. Summed over the polar modes, α is 0.13, and with a mean phonon of 26 meV the length √(ħ/2mω) is 16.6 Å. The polaron is bound by 3.4 meV, and its mass is 0.52.", "Holes, at the zone-boundary point k = (0.5, 0.5, 0.5): the conductivity mass is 0.60, and α uses ⟨√m⟩² = 0.74. Summed over the polar modes, α is 0.15, and with a mean phonon of 26 meV the length √(ħ/2mω) is 14.0 Å. The polaron is bound by 4.0 meV, and its mass is 0.62. With the band's anisotropy, the coupling is taken to add to the polaron's mass as α = 0.21 would in a round band. By direction and band, the masses run from about 0.38 to 5.1 or more, so one mass stands for them only roughly.", "With so narrow a calculated gap, ε∞ and a light band's mass can be far off, and the polarons' values with them.", "The remaining notes are on the crystal's structure and ground state.", "Without spin–orbit coupling, a narrow gap in r²SCAN of a compound of Sb, Te, Hg or Tl can be too wide as well as too narrow."]}, "run_times": {"this_property": ["r²SCAN DFPT Γ-point phonons, permittivity and Born charges with their ground state (11 atoms, 5×5×5 k-mesh, further k-points of its own for the field's response): 1.7 min on 16 vCPUs (Intel Xeon).", "r²SCAN single point with band energies, 3 runs (11 atoms, 5×5×5 k-mesh): from 29 s (bands at 17 k-points) to 52 s (bands at 49 k-points) on 4 vCPUs (Intel Xeon), summing to 2.2 min.", "Together these used 36 vCPU-minutes."]}}